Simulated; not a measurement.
{"formula": "PtBi2", "space_group": "P31m", "property": "relaxed structure and formation energy", "method": {"name": "r²SCAN+rVV10", "program": "dft", "known_error": "On layered crystals in our tests, it missed measured formation enthalpies by 0.08 eV per atom and volumes by 1.9% on average. Its competing phases and elements may have used one too. Put on one zero, their energies agreed within 0.13 meV per atom in nine of ten, but about one magnetic run in fifty ended in another state."}, "notes": ["A learned potential took the relaxation's first steps, and DFT finished it. No distortion of lower symmetry was looked for, except any that an order of spins or orbitals brings, so the crystal may be unstable against one.", "The hull is built from a list of measured and predicted phases of these elements, in the same method. Most of those were relaxed by a learned potential and then loosely by DFT, which in a few left the potential's cell as it was.", "In our tests the cohesive energies of 22 transition metals missed by 0.4 eV per atom on average, and a compound carries its elements' errors in proportion.", "Without spin–orbit coupling, which lowers free atoms of Tl, Pb, Bi and Po, the cohesive energy is too high.", "The states at the Fermi level are averaged over about 0.1 eV.", "A label such as Bi1 counts that element's sites, in the structure's order.", "The formation energy is relative to fcc Pt and rhombohedral Bi.", "A real form can lie above another if it is made at high pressure or temperature. DFT can also misrank two forms, as r²SCAN puts rutile above anatase, and hcp Co above bcc."], "values": {"formation_energy_eV_per_atom": -0.223, "energy_above_hull_meV_per_atom": 51, "cohesive_energy_eV_per_atom": 3.96, "band_gap_eV": 0.0, "states_at_fermi_level_per_eV_per_atom": 0.3, "unenhanced_sommerfeld_coefficient_mJ_per_K2_per_mol_of_atoms": 0.71, "density_g_per_cm3": 13.05, "volume_Å3_per_atom": 26.01, "magnetic_order": "none", "formation_energy_with_spin_orbit_eV_per_atom": -0.161, "band_gap_with_spin_orbit_eV": 0.0, "states_at_fermi_level_with_spin_orbit_per_eV_per_atom": 0.27, "dimensions_of_bonding": 2, "is_polar": true, "nearest_neighbours_Å": {"Pt–Bi": 2.74}, "neighbours": {"Pt": "6 Bi at 2.74 to 2.84 Å and 2 Pt at 3.03 Å", "Bi1": "3 Pt at 2.74 Å", "Bi2": "3 Pt at 2.80 Å [trigonal pyramid]", "Bi3": "3 Pt (2 at 2.82 and 1 at 2.84 Å)"}, "shortest_distances_of_other_pairs_Å": {"Bi–Bi": 3.52}, "lowest_mixture_of_other_formulas": [{"formula": "Pt2Bi5", "space_group": "C2/c", "share_of_atoms": 0.667, "formation_energy_eV_per_atom": -0.182, "structure_is_from": "Alexandria"}, {"formula": "Pt3Bi4", "space_group": "C2/m", "share_of_atoms": 0.333, "formation_energy_eV_per_atom": -0.245, "structure_is_from": "Alexandria"}], "energy_above_that_mixture_meV_per_atom": -20}, "measured": ["Measured on Bi2Pt (Pa-3): Sommerfeld coefficient 0.667 mJ/(K² mol of atoms) (by relaxation calorimetry, on a single crystal).", "Measured: band gap 0 eV (trigonal layered, metallic, no gap).", "Measured on PtBi2 (pyrite, Pa-3): density 13.526 g/cm³ (298 K).", "Measured on Bi2Pt (Pa-3): volume 25.09 Å³/atom (diffraction)."], "structure": {"cell": {"a": 6.596, "c": 6.213}, "sites": [["Pt", "3c", 0.2652, 0, 0], ["Bi", "1a", 0, 0, 0.3385], ["Bi", "2b", "1/3", "2/3", 0.2174], ["Bi", "3c", 0.6123, 0, 0.729]], "relaxed_in": "r²SCAN+rVV10", "before_relaxation": {"source": "a calculated one from the Materials Project", "space_group": "P31m", "cell": {"a": 6.62, "c": 6.347}, "sites": [["Pt", "3c", 0.2657, 0, 0], ["Bi", "1a", 0, 0, 0.3313], ["Bi", "2b", "1/3", "2/3", 0.2129], ["Bi", "3c", 0.6125, 0, 0.734]]}}, "notes_on_the_results": {"notes": ["The values with spin–orbit coupling rest on a further run, with no atom moved. All the others leave it out. In our tests on four compounds of Pb, formation energies lay 0.12 eV per atom below measured enthalpies on average without the coupling, and 0.03 below with it. The coupling's change in the states at the Fermi level is only rough, above all near a band's edge, since its tetrahedra aren't corrected for the bands' curvature.", "The strongest bonds, judged by their lengths, form layers, and the shortest contact between those is Bi–Bi at 3.52 Å.", "The crystal lies 51 meV per atom above another structure of this formula, one from the Materials Project in space group Pbca. That structure has a formation energy of −0.274 eV per atom and 25.9 Å³ per atom, and is listed with 24 atoms in its primitive cell. On its own mesh of k-points, that structure's gap is zero in r²SCAN+rVV10. The Materials Project or the COD lists a sample in that space group.", "The relaxed crystal is itself among the listed phases, one from the Materials Project, and the Materials Project or the COD lists a sample in its space group.", "No lower state came from starting with parallel spins."]}, "run_times": {"relaxation_and_ground_state": ["r²SCAN+rVV10 single point, 4 runs (9 atoms): from 10 s (150 k-points, light settings) to 23 s (150 k-points, spin-polarised, light settings) on 4 vCPUs (AMD EPYC), summing to 65 s.", "r²SCAN+rVV10 relaxation, 2 runs (9 atoms): 15 s (192 k-points, 7 steps) and 23 s (8×8×8 k-mesh, 6 steps) on 16 vCPUs (AMD EPYC).", "r²SCAN+rVV10 single point with band energies (9 atoms, 252 k-points, bands at 135 k-points): 17 s on 16 vCPUs (AMD EPYC).", "r²SCAN+rVV10 single point with density of states (9 atoms, 96 k-points, 768-point k-mesh for the density of states): 13 s on 16 vCPUs (AMD EPYC).", "r²SCAN+rVV10+SOC single point with density of states (9 atoms, 96 k-points, 768-point k-mesh for the density of states): 37 s on 16 vCPUs (AMD EPYC).", "Together these used 32 vCPU-minutes."]}}